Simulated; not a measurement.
{"formula": "Rh2TeO6", "space_group": "P4_2/mnm", "property": "band gap", "method": {"name": "HSE06, without phonons or spin–orbit coupling, but for the values that name the coupling", "program": "dft"}, "notes": ["HSE06's band edges were sought on its k-mesh, at points where the ground state's bands lie at or near their edges, and where its own levels pointed to a narrower gap. So a place that symmetry doesn't fix is usually taken from those bands, and is only rough.", "The change that spin–orbit coupling makes to the gap is from HSE06 made self-consistent with it.", "Coordinates of k are in the reciprocal axes of the conventional cell.", "The remaining notes are on the crystal's structure and ground state.", "The ground state's two gaps alone don't show whether spin–orbit coupling has inverted the bands."], "structure": {"cell": {"a": 4.585, "c": 9.327}, "sites": [["Rh", "4e", 0, 0, 0.3331], ["Te", "2a", 0, 0, 0], ["O", "4f", 0.3017, 0.3017, 0], ["O", "8j", 0.3094, 0.3094, 0.3373]], "relaxed_in": "r²SCAN", "starting_structure": "a calculated one from the Materials Project"}, "values": {"band_gap_eV": 1.48, "gap_type": "indirect", "valence_top_at": "near k = (0.19, 0.19, 0)", "conduction_bottom_at": "M", "least_direct_gap_eV": 1.71, "least_direct_gap_at": "M", "band_gap_with_spin_orbit_eV": 1.5, "least_direct_gap_with_spin_orbit_eV": 1.75}, "ground_state": {"method": "r²SCAN", "program": "dft", "energy_above_hull_meV_per_atom": 4, "band_gap_eV": 0.08, "band_gap_with_spin_orbit_eV": 0.11, "magnetic_order": "none"}, "notes_on_the_results": {"on_the_method": {"known_error": "In our tests on 13 compounds of Ru, Rh or Os without moments, to which it gave under 2.3 eV, HSE06's gap was always wider than the measured one, by 0.35 eV on average."}}, "run_times": {"this_property": ["HSE06 single point with band energies (18 atoms, 72 k-points, bands at 4 k-points): 27 s on 16 vCPUs (AMD EPYC).", "HSE06+SOC single point with band energies (18 atoms, 72 k-points, bands at 2 k-points): 3.0 min on 32 vCPUs (AMD EPYC).", "Together these used 1.7 vCPU-hours."]}}